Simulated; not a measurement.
{"formula": "TlRhF5", "space_group": "C2/c", "property": "refractive index and optical absorption", "method": {"name": "r²SCAN by independent particles, moved to HSE06's gap, without excitons, local fields, phonons or spin–orbit coupling", "program": "dft", "known_error": "We have no test on magnets, and in our tests on 54 other crystals with direct gaps over 1.2 eV, it missed the refractive index measured below the gap by 3% on average."}, "notes": ["Spin–orbit coupling, which is left out, may change the gap and this spectrum.", "The onsets share the error of HSE06's gap. In our one test on a magnet of a 4d or 5d metal HSE06's gap was about 2 eV wider than the measured one, and in 44 magnetic insulators of 3d metals it missed by 0.7 eV on average.", "The remaining notes are on the crystal's structure and ground state.", "The magnetic orders were compared without spin–orbit coupling, which is strong on Rh, and can change which is lowest.", "r²SCAN can choose the wrong magnetic order, or give one to a crystal that really has none."], "caution": "Some of these results are doubtful; see the notes after them.", "values": {"refractive_index_at_long_wavelengths": 2.01, "electronic_permittivity": 4.04, "refractive_index_at_589_nm": 2.08, "refractive_index_at_589_nm_by_polarisation": {"along b": 2.03, "nearly perpendicular to the bc plane": 2.12, "at 7° from c": 2.13}, "birefringence_at_long_wavelengths": 0.125, "birefringence_at_589_nm": 0.103, "abbe_number": null, "onset_of_direct_absorption_at_1_per_μm_eV": 1.75, "onset_above_band_gap_eV": 0.02, "onset_of_direct_absorption_at_10_per_μm_eV": 1.85, "direct_absorption_at_589_nm_per_μm": 7.5, "efficiency_of_an_ideal_solar_cell_0.5_μm_thick_by_direct_absorption_percent": 27.6}, "structure": {"cell": {"a": 9.399, "b": 7.408, "c": 7.462, "beta": 112.45}, "sites": [["Tl", "4e", 0, 0.4831, 0.25], ["Rh", "4a", 0, 0, 0], ["F", "4e", 0, 0.0926, 0.25], ["F", "8f", 0.0807, 0.2302, 0.9777], ["F", "8f", 0.2009, 0.0936, 0.6262]], "relaxed_in": "r²SCAN", "starting_structure": "a calculated one from the Alexandria database"}, "ground_state": {"method": "r²SCAN", "program": "dft", "energy_above_hull_meV_per_atom": 95, "magnetic_order": "antiferromagnetic"}, "notes_on_the_results": {"notes": ["Every transition is moved up by 0.99 eV, which makes the least direct gap 1.74 eV, as in HSE06. That is also its band gap.", "The transition across r²SCAN's least direct gap is forbidden or nearly so: its Kane energy 2|p|²/m is under 0.01 eV. The first transition at that point whose mean Kane energy is 1 eV or more lies 2.55 eV higher.", "The polarisations' onsets lie close together: their spread, from where one reaches 1 per μm to where all do, is 0.06 eV.", "Up to 9 eV, the mean ε₂, smoothed by 0.1 eV, has 5 peaks, of which the lowest in energy and the most prominent are 2.1 at 1.9 eV, 3.2 at 2.9 eV, 3.8 at 4.4 eV and 6.2 at 8.1 eV.", "Light of 589 nm lies above the direct gap, so the index there is the real part of a complex one, which we haven't tested and which can change fast with the wavelength. The mean index doesn't rise from 656 nm to 486, where it is 2.38 and 1.91, so it has no Abbe number.", "Sunlight (AM1.5G) offers 21.5 mA/cm² above the band gap of 1.74 eV, of which a film 500 nm thick on a mirror, with no reflection at its front, absorbs 20.9. With only the radiative loss of a perfect absorber with that gap, a film's efficiency would be 27.6%. That is as uncertain as the absorption near the edge.", "The shift exceeds the gap that it corrects, so the strength of the absorption near the edge is uncertain. Where that absorption is strong, the index is uncertain too, even at long wavelengths. In a magnet one shift for all transitions is crude, and those within an ion's own shell, which colour many such crystals, are missing. With Tl, spin–orbit coupling could lower the edge by anything from almost nothing to about 1.2 eV, and no value from this spectrum is corrected for that. If p, d or f levels of Tl form a band edge, spin–orbit coupling mixes them, which can brighten a weak or forbidden transition, though not one that parity forbids.", "The remaining notes are on the crystal's structure and ground state.", "Without a U, the gap in r²SCAN of a compound with moments on an open d shell can be several times too narrow."]}, "run_times": {"this_property": ["HSE06 single point with band energies (28 atoms, 20 k-points, bands at 6 k-points, spin-polarised): 1.8 min on 16 vCPUs (Intel Xeon).", "r²SCAN single point with independent-particle optics (28 atoms, 90 k-points, 247 bands, k·p interpolation between the k-points, spin-polarised): 3.7 min on 16 vCPUs (Intel Xeon).", "r²SCAN single point with independent-particle optics (28 atoms, 90 k-points, 1 k-point for the optics, 58 empty bands, spin-polarised): 72 s on 16 vCPUs (Intel Xeon).", "Together these used 1.8 vCPU-hours."]}}